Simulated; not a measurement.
{"formula": "BiB4O6(OH)3", "space_group": "P-1", "property": "effective masses", "method": {"name": "r²SCAN+rVV10 without spin–orbit coupling or phonons, as the bare bands' conductivity masses, averaged over each edge's carriers at 300 K", "program": "The DFT code and BoltzTraP2 26.3.1"}, "notes": ["A carrier's mass is the harmonic mean over directions.", "The distance to the next band is the least at one k-point, among the states within 0.1 eV of the edge.", "Spin–orbit coupling on its heavy atoms can change the masses markedly.", "Coordinates of k are in the reciprocal axes of the conventional cell.", "The remaining notes are on the crystal's structure and ground state.", "Without spin–orbit coupling, a wide gap in r²SCAN+rVV10 of an oxide of Bi is typically within about 10% of the measured edge of absorption.", "With spin–orbit coupling a gap in r²SCAN+rVV10 is usually too narrow, so it needn't be nearer the real one than the gap without."], "caution": "Some of these results are doubtful; see the notes after them.", "structure": {"cell": {"a": 4.272, "b": 8.506, "c": 10.426, "alpha": 113.29, "beta": 101.49, "gamma": 90.74}, "sites": [["Bi", "2i", 0.1663, 0.3275, 0.0448], ["H", "2i", 0.0519, 0.3569, 0.785], ["H", "2i", 0.0864, 0.9168, 0.3893], ["H", "2i", 0.4646, 0.5587, 0.3979], ["B", "2i", 0.0093, 0.1108, 0.2441], ["B", "2i", 0.114, 0.7862, 0.5122], ["B", "2i", 0.2508, 0.6231, 0.6543], ["B", "2i", 0.4546, 0.95, 0.1356], ["O", "2i", 0.0219, 0.103, 0.3848], ["O", "2i", 0.0854, 0.721, 0.751], ["O", "2i", 0.1199, 0.4395, 0.8852], ["O", "2i", 0.1365, 0.8039, 0.3905], ["O", "2i", 0.2223, 0.031, 0.8656], ["O", "2i", 0.2448, 0.6447, 0.5284], ["O", "2i", 0.3163, 0.7866, 0.0603], ["O", "2i", 0.3196, 0.093, 0.2086], ["O", "2i", 0.4192, 0.4985, 0.6776]], "relaxed_in": "r²SCAN+rVV10", "starting_structure": "a calculated one from the Open Quantum Materials Database"}, "values": {"electron_mass_mₑ": 1.6, "electron_masses_by_direction_mₑ": {"at 17° from a": 1.2, "at 20° from [111]": 1.8, "at 10° from [1−11]": 2.3}, "electron_density_of_states_mass_mₑ": 1.5, "effective_density_of_conduction_states_at_300_K_per_cm3": 4.5e+19, "conduction_bottom_at": "zone-boundary point k = (0, 0, 0.5)", "distance_to_the_next_conduction_band_eV": 0.21, "hole_mass_mₑ": 3.8, "hole_masses_by_direction_mₑ": {"at 15° from [1−10]": 1.7, "at 23° from [110]": 6.1, "at 5° from the normal to the ab plane": 39}, "hole_density_of_states_mass_mₑ": 5.7, "effective_density_of_valence_states_at_300_K_per_cm3": 3.4e+20, "valence_top_at": "near k = (0.43, 0.41, −0.23)", "distance_to_the_next_valence_band_eV": 0.11}, "ground_state": {"method": "r²SCAN+rVV10", "program": "dft", "energy_above_hull_meV_per_atom": 15, "magnetic_order": "none"}, "notes_on_the_results": {"on_the_method": {"known_error": "We have no test on bands as narrow as its holes', whose masses depend strongly on the functional, and whose real carriers often hop as small polarons."}}, "run_times": {"this_property": ["r²SCAN+rVV10 single point with band energies, 6 runs (34 atoms, 36 k-points): from 7 s (bands at 1 k-point) to 26 s (bands at 292 k-points) on 16 vCPUs (AMD EPYC), summing to 2.1 min.", "BoltzTraP2, band interpolation and Boltzmann transport (34 atoms, 4 bands, 491 irreducible k-points): 10 s on 4 vCPUs (Intel Xeon).", "Together these used 34 vCPU-minutes."]}}